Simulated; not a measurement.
{"formula": "SrNiCu", "space_group": "P-6m2", "property": "plasma frequency and Fermi velocity", "method": {"name": "r²SCAN", "program": "The DFT code and BoltzTraP2 26.3.1", "known_error": "In our tests on 28 metals, its plasma frequencies missed the measured ones by 13% in the median and were mostly too high, most of all in the magnets Fe and FeSn, at 1.7 and 2.6 times the measured."}, "notes": ["BoltzTraP2 interpolated the bands from 616 irreducible k-points. The sums over the Fermi surface are at 300 K, without spin–orbit coupling. The plasma frequency is Drude's, unscreened. All electrons are taken to have one mean free path λ, which isn't calculated. Correlations that make electrons heavier are left out."], "structure": {"cell": {"a": 4.088, "c": 4.317}, "sites": [["Sr", "1a", 0, 0, 0], ["Ni", "1d", "1/3", "2/3", 0.5], ["Cu", "1f", "2/3", "1/3", 0.5]], "relaxed_in": "r²SCAN", "starting_structure": "a calculated one from the Alexandria database"}, "values": {"plasma_frequency_eV": 4.35, "rms_fermi_velocity_1e5_m_per_s": 5.44, "resistivity_times_mean_free_path_1e-16_ohm_m2": 14.4, "lowest_plasma_frequency_eV": 3.36, "highest_plasma_frequency_eV": 4.77, "resistivity_times_mean_free_path_along_best_axis_1e-16_ohm_m2": 11.3, "resistivity_times_mean_free_path_along_worst_axis_1e-16_ohm_m2": 30.9}, "ground_state": {"method": "r²SCAN", "program": "dft", "energy_above_hull_meV_per_atom": 107, "magnetic_order": "none"}, "notes_on_the_results": {"notes": ["The plasma frequency is 4.77 eV in the ab plane and 3.36 along c, with a root mean square of 4.35. On their own k-mesh, these sums have 0.51 states per eV and atom at the Fermi level.", "The resistivity times λ is 11.3 × 10⁻¹⁶ Ω m² in the ab plane and 30.9 along c, with a harmonic mean of 14.4."]}, "run_times": {"this_property": ["r²SCAN single point with band energies, 5 runs (3 atoms, 900 k-points): from 19 s (bands at 114 k-points) to 34 s (bands at 320 k-points) on 4 vCPUs (Intel Xeon), summing to 2.2 min.", "BoltzTraP2, band interpolation and Boltzmann transport, 3 runs (3 atoms, 2 bands): from 6 s (114 irreducible k-points) to 7 s (616 irreducible k-points) on 4 vCPUs (AMD EPYC), summing to 19 s.", "Together these used 10 vCPU-minutes."]}}